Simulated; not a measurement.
{"title": "C in place of As, by its depth in GaAs(001)-c(4×4)β, strained by −3.0% in its plane", "sort": "surface segregation", "process": "epitaxy on GaAs from the vapour, or its doping, pretreatment or contamination", "equation": "C (deep) + As (shallow) → C (shallow) + As (deep)", "surface": "GaAs(001)-c(4×4)β, strained by −3.0% in its plane: blocks of three As dimers on a whole layer of As. It is clean.", "series": [{"series": "surface segregation, as the strain changes (dopant: C; its sublattice: anion sites; crystal: GaAs; face: (001)-c(4×4)β; cover: none)", "what_changes": "the strain", "here": "strained by −3.0% in its plane"}, {"series": "surface segregation, as the dopant changes (its sublattice: anion sites; crystal: GaAs; face: (001)-c(4×4)β; cover: none; strain: strained by −3.0% in its plane)", "what_changes": "the dopant", "here": "C"}, {"series": "surface segregation, as the face changes (dopant: C; its sublattice: anion sites; crystal: GaAs; cover: none; strain: strained by −3.0% in its plane)", "what_changes": "the face", "here": "(001)-c(4×4)β"}], "method": {"slab": "The slab has 14 atomic layers, and was built, before its strain, at the bulk's r²SCAN+rVV10 lattice constants. Its lowest two layers are held, as is the underside's ending of H on three dangling bonds in four. The top's reconstruction and cover were chosen, and weren't tested against others. The dopant was relaxed from the lattice's sites. No other form, such as an interstitial, was searched for. For this record DFT relaxed all but the 28 held atoms of the slab's 122 (Ga₄₈As₆₁CH₁₂), in a periodic cell of 10.96 by 10.96 Å at 90° (1.20 nm²) that is 32.5 Å high.", "dft": "Plane-wave PAW DFT in our DFT code, with a cutoff of 510 eV (around which the plane waves fade out), a 2×2 mesh of k-points shifted from Γ by 0.5 and 0.5 of a step, Gaussian smearing of 0.02 eV and a dipole correction. Structures were converged on r²SCAN+rVV10's own forces, to 0.03 eV/Å unless a doubt says otherwise, by our optimiser, in which a learned potential only chooses the next point. Each energy is then a single point with a search for lower electronic states, magnetic ones included. The values in HSE06-D3(BJ), rev-vdW-DF2 and RPBE are such single points on r²SCAN+rVV10's structures, and not those methods' own minima or saddles. RPBE has no dispersion term, so can put a state that dispersion binds, as it does a large adsorbed molecule, far too high.", "search": "Each slab was relaxed by DFT from the built lattice, with no search for rebuilt forms, so a lower form may exist.", "warnings": "The optimiser's points go through the program's interface for dynamics, which can warn of a trajectory's energy whenever the search jumps to an unrelated structure. A real change of electronic state at a given structure shows against its single point, and is then listed as a doubt."}, "known_errors": ["This sort of step missed our check against measurements. Against 6 measured segregation enthalpies on Si(001) and Ge(001), r²SCAN+rVV10 was off by 0.29 eV on average (53% of their mean size), and too low in 4. On the same structures the error was 0.30 eV (53%) in HSE06-D3(BJ), 0.26 eV (47%) in rev-vdW-DF2, 0.28 eV (51%) in RPBE. Of 9 differences over 0.3 eV between those cases, r²SCAN+rVV10 had the right sign in 8, and was off by 0.39 eV (72%) on average. The references are all one laboratory's, from growth that may not have reached equilibrium, and no compound was checked.", "On our structures, mostly of non-metals, VASP's single points repeated 133 of r²SCAN+rVV10's barriers to 0.008 eV on average (1% of their mean size), and 159 reaction energies to 0.012 eV (1%). A finer k-mesh moved such values by under 0.01 eV on average (under 1%), and by 0.17 eV at most.", "Segregation energies can depend more on the k-mesh than that average, where the dopant gives a carrier. A dopant can also give its carrier to the surface's own states, and its energy then needn't have levelled off by the deep reference's layer.", "Energies are electronic ones, extrapolated to no smearing, with no zero-point, thermal or entropy terms and no spin–orbit coupling. They hold for this slab and coverage, and the slab's size wasn't varied for this case."], "values": [{"quantity": "segregation energy to the top atomic layer", "definition": "The neutral slab's energy with the C atom there, less that with it in the eighth atomic layer, so it's negative where the shallower site is favoured. There is one C atom to 120 Å² of the face, so neither state is the dilute bulk's. Where a layer has several such sites, the lowest counts.", "eV": {"r²SCAN+rVV10": 0.63, "HSE06-D3(BJ)": 0.32, "rev-vdW-DF2": 0.93, "RPBE": 0.89}, "agreement": "The slab's 3 methods with dispersion agree on the sign, and span 0.61 eV, or 97% of r²SCAN+rVV10's value. RPBE, without dispersion, has the same sign as r²SCAN+rVV10."}, {"quantity": "segregation energy to the second atomic layer (a fourfold site next to two anions)", "definition": "As for the value before, at this site.", "eV": {"r²SCAN+rVV10": 0.22, "HSE06-D3(BJ)": 0.18, "rev-vdW-DF2": 0.28, "RPBE": 0.26}, "agreement": "The slab's 3 methods with dispersion agree on the sign, and span 0.10 eV, or 45% of r²SCAN+rVV10's value. RPBE, without dispersion, has the same sign as r²SCAN+rVV10."}, {"quantity": "segregation energy to the second atomic layer (a threefold site next to one anion)", "definition": "As for the value before, at this site.", "eV": {"r²SCAN+rVV10": 0.35, "HSE06-D3(BJ)": 0.13, "rev-vdW-DF2": 0.68, "RPBE": 0.58}, "agreement": "The slab's 3 methods with dispersion agree on the sign, and span 0.55 eV, or 157% of r²SCAN+rVV10's value. RPBE, without dispersion, has the same sign as r²SCAN+rVV10."}, {"quantity": "segregation energy to the fourth atomic layer", "definition": "As for the value before, at this site.", "eV": {"r²SCAN+rVV10": -0.41, "HSE06-D3(BJ)": -0.44, "rev-vdW-DF2": -0.36, "RPBE": -0.37}, "agreement": "The slab's 3 methods with dispersion agree on the sign, and span 0.08 eV, or 20% of r²SCAN+rVV10's value. RPBE, without dispersion, has the same sign as r²SCAN+rVV10."}, {"quantity": "segregation energy to the sixth atomic layer", "definition": "As for the value before, at this site.", "eV": {"r²SCAN+rVV10": 0.03, "HSE06-D3(BJ)": 0.04, "rev-vdW-DF2": 0.0, "RPBE": -0.01}, "agreement": "The slab's 3 methods with dispersion span 0.04 eV."}], "notes": ["HSE06-D3(BJ)'s values are less sure, since the program warned of the state “C in the eighth atomic layer” (gap may close).", "In HSE06-D3(BJ) the total moment of 3 of the states doesn't fit the number of electrons, since levels are partly filled over the k-points. A state with a gap may lie lower in that method.", "In HSE06-D3(BJ) the atoms' moments differ much from r²SCAN+rVV10's in the state “C in the eighth atomic layer”."], "states": {"about": "All of these are r²SCAN+rVV10's, unless a key names another method. An atom's number is its place in the cell, and a bonded neighbour is any atom within about 1.3 times the sum of the covalent radii, which at a saddle can be a mere contact. Bader's charges are left out where their basins were doubtful, and on a slab with covalent bonds between like atoms, where their signs can mislead. Löwdin's are on another scale, and are too positive by the electrons that their orbitals miss, as their mean shows. Atoms' moments are Hirshfeld's. A slab's gap and edges are those of the whole thin slab at its k-points, surface states and underside included, so they aren't the material's own. Those points omit Γ, so they can overstate even the slab's gap, and serve only to compare states. The dipole is the whole cell's, and is positive where its positive end is on top.", "each": [{"state": "C in the top atomic layer", "formula": "Ga₄₈As₆₁CH₁₂", "forms_relaxed_by_dft": 2, "bonded_neighbours_Å": {"C2": "As10 1.93, As8 1.95, As3 1.97"}, "loewdin_charges_e": {"C2": -0.54, "mean of all atoms": 0.03}, "moments_muB": {"cell": 1.0, "C2": 0.44}, "gap_eV": {"r²SCAN+rVV10": 0.68, "HSE06-D3(BJ)": 1.06}, "band_edges_from_the_vacuum_eV": {"r²SCAN+rVV10": {"highest_filled": -5.03, "lowest_empty": -4.35}, "HSE06-D3(BJ)": {"highest_filled": -5.2, "lowest_empty": -4.14}}, "dipole_e_Å": -0.39, "positions_Å": "C2 8.69 3.44 24.84; As3 9.98 4.73 25.58; As8 9.41 1.64 24.68; As10 6.99 4.09 24.18"}, {"state": "C in the second atomic layer (a fourfold site next to two anions)", "formula": "Ga₄₈As₆₁CH₁₂", "forms_relaxed_by_dft": 1, "bonded_neighbours_Å": {"C10": "Ga20 1.98, Ga18 2.06, As4 2.03, As2 2.04"}, "loewdin_charges_e": {"C10": -0.68, "mean of all atoms": 0.03}, "gap_eV": {"r²SCAN+rVV10": 0.0, "HSE06-D3(BJ)": 0.0}, "dipole_e_Å": -0.71, "positions_Å": "As2 8.17 3.35 25.44; As4 6.02 5.51 25.39; C10 6.91 4.23 24.10; Ga18 5.67 2.85 23.22; Ga20 7.99 5.23 22.77"}, {"state": "C in the second atomic layer (a threefold site next to one anion)", "formula": "Ga₄₈As₆₁CH₁₂", "forms_relaxed_by_dft": 1, "bonded_neighbours_Å": {"C7": "As1 1.90, Ga18 1.97, Ga15 1.99"}, "loewdin_charges_e": {"C7": -0.61, "mean of all atoms": 0.03}, "moments_muB": {"cell": 1.0, "C7": 0.54}, "gap_eV": {"r²SCAN+rVV10": 0.7, "HSE06-D3(BJ)": 1.08}, "band_edges_from_the_vacuum_eV": {"r²SCAN+rVV10": {"highest_filled": -5.08, "lowest_empty": -4.39}, "HSE06-D3(BJ)": {"highest_filled": -5.26, "lowest_empty": -4.18}}, "dipole_e_Å": -0.37, "positions_Å": "As1 4.93 -0.23 25.37; C7 4.29 0.83 23.94; Ga15 2.73 0.03 23.01; Ga18 5.21 2.35 23.08"}, {"state": "C in the fourth atomic layer", "formula": "Ga₄₈As₆₁CH₁₂", "forms_relaxed_by_dft": 5, "bonded_neighbours_Å": {"C28": "Ga20 1.98, Ga22 1.98, Ga38 1.99, Ga36 1.99"}, "loewdin_charges_e": {"C28": -0.79, "mean of all atoms": 0.03}, "gap_eV": {"r²SCAN+rVV10": 0.0, "HSE06-D3(BJ)": 0.0}, "dipole_e_Å": -0.67, "positions_Å": "Ga20 7.94 5.64 22.39; Ga22 5.65 7.94 22.38; C28 6.79 6.79 21.24; Ga36 5.59 5.59 20.20; Ga38 7.99 7.99 20.20"}, {"state": "C in the sixth atomic layer", "formula": "Ga₄₈As₆₁CH₁₂", "forms_relaxed_by_dft": 2, "bonded_neighbours_Å": {"C42": "Ga50 2.00, Ga36 2.01, Ga52 2.01, Ga34 2.02"}, "loewdin_charges_e": {"C42": -0.76, "mean of all atoms": 0.03}, "gap_eV": {"r²SCAN+rVV10": 0.0, "HSE06-D3(BJ)": 0.0}, "dipole_e_Å": -0.57, "positions_Å": "Ga34 7.93 2.89 19.72; Ga36 5.59 5.14 19.72; C42 6.77 4.03 18.53; Ga50 5.64 2.89 17.32; Ga52 7.93 5.21 17.38"}, {"state": "C in the eighth atomic layer", "formula": "Ga₄₈As₆₁CH₁₂", "forms_relaxed_by_dft": 4, "bonded_neighbours_Å": {"C57": "Ga68 2.01, Ga65 2.01, Ga51 2.01, Ga50 2.01"}, "loewdin_charges_e": {"C57": -0.76, "mean of all atoms": 0.03}, "gap_eV": {"r²SCAN+rVV10": 0.0, "HSE06-D3(BJ)": 0.07}, "dipole_e_Å": -0.48, "positions_Å": "Ga50 5.20 2.91 16.82; Ga51 2.91 5.20 16.82; C57 4.06 4.06 15.63; Ga65 2.91 2.90 14.45; Ga68 5.21 5.21 14.45"}]}, "run_times": ["r²SCAN+rVV10 relaxation in our DFT code, with the learned potential PET-MAD choosing the steps, 15 runs (122 atoms): 433 to 1,602 s each on 32 vCPUs (AMD EPYC, Intel Xeon).", "r²SCAN+rVV10 single point in our DFT code, with a search for lower electronic states, 15 runs (122 atoms): 257 to 804 s each on 32 vCPUs (AMD EPYC, AMD EPYC 9755, Intel Xeon).", "rev-vdW-DF2 single point in our DFT code, with a search for lower electronic states, 6 runs (122 atoms): 210 to 441 s each on 32 vCPUs (AMD EPYC 9755, Intel Xeon).", "RPBE single point in our DFT code, with a search for lower electronic states, 6 runs (122 atoms): 118 to 618 s each on 32 vCPUs (AMD EPYC, AMD EPYC 9755, Intel Xeon).", "HSE06-D3(BJ) single point in our DFT code, with a search for lower electronic states, 3 runs (122 atoms): 756 to 1,284 s each on 60 vCPUs (AMD EPYC, Intel Xeon).", "HSE06-D3(BJ) single point in our DFT code, with a search for lower electronic states, 3 runs (122 atoms): 38 to 76 s each on one H100."]}